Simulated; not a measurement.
{"formula": "Cr4AlB6", "space_group": "Cmmm", "property": "vacancy", "of": {"defect": "B vacancy", "site": ["B", "4j", 0, 0.2298, 0.5], "charge": 0}, "method": {"name": "r²SCAN supercell, relaxed in a fixed cell", "program": "dft", "known_error": "In 25 pure metals the vacancy's energy was 0.3 eV from the measured one on average and up to 1.1 eV off; no alloy or metallic compound was checked, and of magnetic compounds only two oxides, whose O vacancies were 0.3 and 0.9 eV too high."}, "notes": ["It is in a ferrimagnetic supercell of 110 atoms that repeats every 9.3 Å.", "In the compound the chemical potential of B is at most its element's, and wherever it is lower, the vacancy costs less by as much.", "An element's sites are numbered in the order in which the structure lists them.", "The remaining notes are on the crystal's structure and ground state.", "r²SCAN can give a metal moments that are too large, or that the real one lacks, and can choose the wrong order."], "structure": {"cell": {"a": 2.949, "b": 21.139, "c": 2.996}, "sites": [["Cr", "4i", 0, 0.0764, 0], ["Cr", "4i", 0, 0.3123, 0], ["Al", "2c", 0.5, 0, 0.5], ["B", "4j", 0, 0.1484, 0.5], ["B", "4j", 0, 0.2298, 0.5], ["B", "4j", 0, 0.3951, 0.5]], "relaxed_in": "r²SCAN", "starting_structure": "a calculated one from the Materials Cloud three-dimensional crystals database, as copied in the data set Massive Atomic Diversity"}, "values": {"formation_energy_with_its_atom_put_in_its_element_eV": 1.56, "the_same_with_no_atom_moved_eV": 1.71, "element_as": "α-rhombohedral B (space group R-3m)", "change_of_net_moment_muB": -2.4}, "ground_state": {"method": "r²SCAN", "program": "dft", "energy_above_hull_meV_per_atom": 0, "magnetic_order": "ferrimagnetic"}, "notes_on_the_results": {"notes": ["Of the sites that DFT relaxed, the cheapest is B2.", "Relaxing moves the nearest atoms: 3 B by 0.07 Å inwards.", "A learned potential (PET-OMat) gave DFT its first guesses, and found no other low minimum by pushing the atoms around this vacancy. Also relaxed: B3, 0.05 eV higher (its largest move is Al's 0.08 Å); B1, 0.07 eV higher (its largest move is B's 0.05 Å)."]}, "run_times": {"this_property": ["The learned potential PET-OMat, relaxations of a supercell with a vacancy (109 atoms, 3 defect positions): 72 s on 16 vCPUs (AMD EPYC).", "r²SCAN relaxation in a fixed cell, 4 runs (16 k-points, spin-polarised): from 89 s (109 atoms, 4 steps) to 3.5 min (109 atoms, 5 steps) on 16 vCPUs (AMD EPYC), summing to 10 min.", "r²SCAN single point, 7 runs (spin-polarised): from 38 s (11 atoms, 1,680 k-points) to 18 min (109 atoms, 168 k-points) on 16 vCPUs (AMD EPYC), summing to 56 min.", "r²SCAN single point (11 atoms, 160 k-points, spin-polarised): 24 s on 4 vCPUs (AMD EPYC).", "Together these used 18 vCPU-hours.", "Its runs, timed or not, include those on the perfect crystal, but not any shared ones behind its element's energy."]}}